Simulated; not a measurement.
{"formula": "Y4CP", "space_group": "C2/c", "property": "Bader charges", "method": {"name": "r²SCAN+rVV10, with Bader's analysis of the density", "program": "our DFT code", "known_error": "In our tests on over 100 crystals, our DFT code's and VASP's mean charges of an element differed by 0.01 e in the median, and by about 0.3 e at most, in perchlorates, where our DFT code's match a calculation with all the electrons."}, "notes": ["Sites are numbered by element in the order of the structure's list, and are given only where an element's atoms differ by 0.05 e or more.", "A Bader charge is not an oxidation state: in a salt it's usually smaller, and in an alloy it also counts how the atoms share the space.", "Our own script averages the atoms' charges, and gives any maximum of the density on a bond between two like atoms of a non-metal or metalloid to those atoms.", "Electrons between the atoms, as in an electride, count as an atom's unless the density has a maximum there."], "caution": "The crystal's structure or ground state is in some doubt; see the notes after the results.", "structure": {"cell": {"a": 7.649, "b": 14.853, "c": 6.463, "beta": 124.89}, "sites": [["Y", "8f", 0.2119, 0.1847, 0.2347], ["Y", "8f", 0.2263, 0.0557, 0.7225], ["C", "4e", 0, 0.0641, 0.25], ["P", "4e", 0, 0.5733, 0.25]], "relaxed_in": "r²SCAN+rVV10", "starting_structure": "a calculated one from the Alexandria database"}, "values": {"mean_charges_e": {"Y": 1.14, "C": -2.43, "P": -2.14}, "charges_of_unlike_sites_e": {"Y1": 0.72, "Y2": 1.56}, "mean_basin_volumes_Å3": {"Y": 24.1, "C": 21.9, "P": 32.2}}, "ground_state": {"method": "r²SCAN+rVV10", "program": "our DFT code", "energy_above_hull_meV_per_atom": 72, "magnetic_order": "ferromagnetic", "kind_of_order_is_decided_in_this_method": false}, "notes_on_the_results": {"notes": ["The remaining notes are on the crystal's structure and ground state.", "The magnetic order is undecided, since a rougher run with opposed spins, which are slight within the atomic spheres, ended near or below parallel spins and wasn't followed up. DFT often gives a metal weak moments that the real one lacks, so this one's may not be real."]}, "run_times": {"this_property": ["Our DFT code, r²SCAN+rVV10 single point with Bader charges (12 atoms, 320 k-points, spin-polarised): 81 s on 16 vCPUs (Intel Xeon)."]}}